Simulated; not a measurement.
{"formula": "Sr3CaHf4O12", "space_group": "Pm", "property": "point defect", "of": {"defect": "Nb on Hf's site", "site": ["Hf", "2c", 0.4928, 0.2525, 0.9738]}, "method": {"name": "r²SCAN supercell at one k-point, searched from several starting structures in PBEsol, relaxed in VASP, given its energies by single points in our DFT code, corrected for its size, and set against HSE06's band edges", "program": "VASP 6.6.1 for the supercells' structures, with our DFT code for their energies, our DFT code for the band edges and the permittivity, and pydefect 0.10.1 for the correction", "known_error": "Twenty donors' levels were 0.15 eV from measured ones on average, but the seven deeper than 0.1 eV were 0.4 off and the worst 1.4; formation energies were 0.5 eV off for Schottky and Frenkel pairs, nearly all in halides, and a like calculation of neutral oxygen vacancies was 0.8 eV off. All those tests but the oxygen vacancies' had VASP's energies for the supercells, and not our DFT code's. The cells weren't relaxed again in our DFT code, which would usually change the energies only slightly. A capture's relaxation and emission peak are more sensitive to that."}, "notes": ["Each charge's spin was chosen at a k-point that splits degenerate levels, and in PBEsol unless another came close there, so a higher one may be the true one. Only the nearest neighbours are listed, so longer bonds may be left out. HSE06 often makes so wide a gap too narrow, by a few tenths of an eV or, in the widest, by over 2 eV, so levels may lie further from one edge or both than is given, and one just inside the true gap may be missed. The edges' error also passes into the formation energies of charged states, and of those with a shallow or localised carrier.", "The remaining notes are on the crystal's structure and ground state.", "The gap in r²SCAN is typically 20 to 30% too narrow, by our tests."], "caution": "Some of these results are doubtful; see the notes after them.", "values": {"host_band_gap_eV": 5.91, "stable_charges": [1, 0, -1, -2], "further_charges_may_be_stable": true, "transition_levels": [{"charges": "+1/0", "above_valence_band_eV": 4.53, "below_conduction_band_eV": 1.38}, {"charges": "0/-1", "above_valence_band_eV": 4.93, "below_conduction_band_eV": 0.98}, {"charges": "-1/-2", "above_valence_band_eV": 5.43, "below_conduction_band_eV": 0.48}], "formation_energy_with_fermi_level_at_valence_band_top_eV": {"+1": -3.88, "0": 0.65, "-1": 5.58, "-2": 11.01, "-3": 17.89}, "formation_energy_with_fermi_level_in_mid_gap_eV": -0.93, "growth_for_these_energies": {"favours_the_defect": "most", "chemical_potentials_from_elements_at_0_K_eV": {"Nb": -0.85, "Hf": -3.5}, "in_equilibrium_with": ["the phases into which the crystal would decompose, in its place", "solid CaHfO₃ from the Materials Project", "solid SrHfO₃ from the Materials Project", "solid CaNb₂O₄ from the Materials Project", "solid Ca₄Nb₂O₉ from the Materials Project", "solid Sr₅Nb₄O₁₅ from the Materials Project"]}, "unpaired_electrons": {"+1": 0, "0": 1, "-1": 2, "-2": 3}, "capture_of_a_carrier": {"charge_before": 0, "captures": "hole", "zero_phonon_line_eV": 4.53, "relaxation_energy_eV": 1.01, "mean_phonon_energy_meV": 82, "huang_rhys_factor": 12.3, "classical_barrier_to_nonradiative_capture_eV": 3.05, "emission_peak_if_radiative_eV": 3.52, "emission_width_at_300_K_eV": 0.71}}, "structure": {"cell": {"a": 5.718, "b": 8.121, "c": 5.782, "beta": 90.16}, "sites": [["Sr", "1a", 0, 0, 0], ["Sr", "1a", 0.4846, 0, 0.507], ["Sr", "1b", 0.4981, 0.5, 0.4436], ["Ca", "1b", 0.9856, 0.5, 0.9306], ["Hf", "2c", 0.4928, 0.2525, 0.9738], ["Hf", "2c", 0.9938, 0.2519, 0.4712], ["O", "1a", 0.5635, 0, 0.9655], ["O", "1a", 0.9202, 0, 0.4485], ["O", "1b", 0.0655, 0.5, 0.5124], ["O", "1b", 0.3994, 0.5, 0.9856], ["O", "2c", 0.2092, 0.2093, 0.757], ["O", "2c", 0.2846, 0.2158, 0.2631], ["O", "2c", 0.7085, 0.2872, 0.6882], ["O", "2c", 0.7877, 0.3009, 0.1794]], "relaxed_in": "r²SCAN", "starting_structure": "a calculated one from the Materials Project"}, "ground_state": {"method": "r²SCAN", "program": "our DFT code", "energy_above_hull_meV_per_atom": 8, "magnetic_order": "none"}, "notes_on_the_results": {"notes": ["Charges from +1 to −3 were calculated, in a supercell of 80 atoms whose images lie 11.4 Å apart. There, at one mean-value k-point, away from Γ, VASP relaxed 21 defect structures with PBEsol, and then, with r²SCAN, the best at each charge that the defect held. A relaxation stops, often at its first step in the second functional, once it is predicted to gain under 4 meV more in the first or 8 meV in the second, and that gain is counted. One that runs out of steps may have up to 50 meV left. The size correction (after Kumagai and Oba) uses a static permittivity of 26 to 33 by axis. Of two sites it is on the one that is lowest at a charge of +1, by 0.00 eV in PBEsol. Its other charges were started only there, and on another site its levels may differ.", "Aligned by the mean electrostatic potential, HSE06's valence-band top lies 0.75 eV below r²SCAN's, and its conduction-band bottom 0.29 eV above r²SCAN's, whose gap is 4.87 eV with the supercell's settings. These values leave out spin–orbit coupling, which narrows the ground state's gap by 0.09 eV. Unless it is said below, a deep level stays put while those edges move, so its depth changes by that edge's shift.", "The formation energies and levels are from single points in our DFT code with r²SCAN, at the same k-point, on the structures that VASP relaxed: the perfect cell's and the defect's at charges of +1, 0, −1, −2 and −3. The elements' energies are our DFT code's too, as the chemical potentials are. The structures, the spins, the orbitals that decide which states count and the relaxation that follows a capture are VASP's. So are r²SCAN's own gap and band edges above, and the energy by which the perfect crystal traps a carrier, which therefore compares only roughly with the energies here.", "At a charge of +1, it has 6 O at 2.02 Å, where Hf had 6 O at 2.08 Å. At a charge of 0, with one unpaired electron and 86% of the atoms' spin on one Nb, it has 6 O at 2.06 to 2.10 Å, where Hf had 6 O at 2.08 Å. At a charge of −1, with two unpaired electrons and 85% of the atoms' spin on one Nb, it has 6 O at 2.12 to 2.18 Å, where Hf had 6 O at 2.08 Å. At a charge of −2, with three unpaired electrons and 81% of the atoms' spin on one Nb, it has 6 O at 2.17 to 2.20 Å, where Hf had 6 O at 2.08 Å.", "These energies put the crystal 8 meV per atom above its competing phases of other formulas, which is within the functional's error, so it is taken as level with them, which narrows the chemical potentials' range or fixes them.", "At a charge of 0 the defect can capture a hole from the valence-band top, which frees 4.53 eV. The atoms then move, by 1.6 amu^½ Å in mass-weighted distance, and give 1.01 eV to phonons, so the emission peaks at 3.52 eV. Of that relaxation, 0.41 eV is the correction for the cell's size, mostly for the ions' polarisation beyond it. The motion and its forces are only those within the cell. By the forces that set off that motion, the phonons' mean energy is 82 meV, and so the Huang–Rhys factor is 12. That makes the band 0.68 eV wide at half its height in the cold, and 0.71 eV at 300 K. The two states' parabolas cross 3.0 eV up, which is the classical barrier to capture without light. Any error in HSE06's gap passes into these energies. Stiff modes rule the phonons' mean energy, so the Huang–Rhys factor is a lower bound. This isn't the light of a transition within Nb's own d or f shells, which wasn't calculated. The hole is taken from its band's edge, though by this method it first traps itself in this crystal, by 0.63 eV, which would lower the zero-phonon line by as much. In our tests in GaN, this method's emission peaks were 0.15 to 0.9 eV too low.", "Where Nb has a partly filled d or f shell, its levels are less sure, since r²SCAN misplaces such a shell. At a charge of −3 a state with two unpaired electrons lay lowest in PBEsol, but had some of its charge in a band. So the one that was kept, with no unpaired electrons, may be an excited state, and that charge more stable than it seems.", "O₂ is taken as no richer than at 1000 K and 1 bar, and all else is at 0 K. With the Fermi level less than 3.88 eV above the valence-band top, or less than 0.40 eV below the conduction-band bottom, its energy is below zero, so it would form until it had pushed the Fermi level back."]}, "run_times": {"this_property": ["Our DFT code, r²SCAN single point (20 atoms, 36 k-points): 29 s on 4 vCPUs (Intel Xeon).", "Our DFT code, HSE06 single point with band energies (20 atoms, 24 k-points, bands at 1 k-point): 89 s on 16 vCPUs (Intel Xeon).", "Our DFT code, r²SCAN single point with band energies (20 atoms, 64 k-points, bands at 4 k-points): 43 s on 4 vCPUs (Intel Xeon).", "Our DFT code, r²SCAN DFPT Γ-point phonons, permittivity and Born charges with their ground state (20 atoms, 36 k-points, further k-points of its own for the field's response): 1.8 min on 16 vCPUs (Intel Xeon).", "pydefect, finite-size charge corrections, 26 runs: 1 to 3 s each on 4 vCPUs (AMD EPYC), summing to 50 s.", "Our DFT code, r²SCAN single point, 6 runs (80 atoms, 1 k-point): from 33 s to 2.6 min (spin-polarised, charged cell) on 4 vCPUs (Intel Xeon), summing to 9.0 min.", "Its runs, timed or not, include those on the perfect crystal, and any on an element, but not those behind its hull of competing phases."]}}